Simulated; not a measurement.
{"formula": "Na3NiCo3O8", "space_group": "R-3m", "property": "spin–orbit splittings at the band edges", "method": {"name": "r²SCAN with spin–orbit coupling", "program": "dft", "known_error": "In our tests on 11 semiconductors with no atom heavier than tellurium, r²SCAN's split-off energies were typically 5% under the measured ones (in Carrier and Wei, arXiv:cond-mat/0403409), while its gaps are usually too narrow, and its spin splittings have had only one test against measurement (Sakano et al., arXiv:1205.3005)."}, "notes": ["The bands, and so the gap, were made self-consistent with spin–orbit coupling, with no atom moved.", "The crystal has an inversion, which with time reversal keeps every level twofold, so no band's spins are split.", "Coordinates of k are in the reciprocal axes of the conventional cell.", "The remaining notes are on the crystal's structure and ground state.", "In a compound of low-spin Fe, Co or Ni without moments, the gap in r²SCAN+U can be too wide as well as too narrow."], "structure": {"cell": {"a": 5.668, "c": 15.905}, "sites": [["Na", "9d", 0.5, 0, 0.5], ["Ni", "3a", 0, 0, 0], ["Co", "9e", 0.5, 0, 0], ["O", "6c", 0, 0, 0.2701], ["O", "18h", 0.1637, 0.8363, 0.0615]], "relaxed_in": "r²SCAN+U (U = 2.4 eV on Ni and 2.3 eV on Co)", "starting_structure": "a calculated one, made by putting other elements into a structure from the Materials Project or the Crystallography Open Database and relaxing it with the learned potential PET-OMat"}, "values": {"r²SCAN_gap_without_the_coupling_eV": 0.8, "r²SCAN_gap_with_the_coupling_eV": 0.8, "valence_top_at": "zone-boundary point k = (0, 0.5, 1)", "conduction_bottom_at": "zone-boundary point k = (0, 0.5, 1)", "valence_spin_splitting_meV": 0, "valence_spin_splitting_coefficient_α_eV_Å": 0, "conduction_spin_splitting_meV": 0, "conduction_spin_splitting_coefficient_α_eV_Å": 0}, "ground_state": {"method": "r²SCAN+U", "program": "dft", "energy_above_hull_meV_per_atom": 0, "magnetic_order": "none"}, "notes_on_the_results": {"notes": ["Without the coupling, neither edge is a threefold level that lies clear of the other bands, so no split-off energy is given."]}, "run_times": {"this_property": ["r²SCAN single point, 2 runs (15 atoms): 8 s (4×4×4 k-mesh) and 15 s (320 k-points) on 4 vCPUs (AMD EPYC).", "r²SCAN single point with band energies (15 atoms, 196 k-points, bands at 94 k-points): 8 s on 16 vCPUs (Intel Xeon).", "r²SCAN single point with band energies (15 atoms, 196 k-points, bands at 5 k-points): 7 s on 4 vCPUs (Intel Xeon).", "r²SCAN+SOC single point with band energies (15 atoms, 100 k-points, with a search for the band edges over many further k-points): 7 s on 16 vCPUs (AMD EPYC).", "Together these used 6.0 vCPU-minutes."]}}